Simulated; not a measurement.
{"material": "amorphous SiO₂/largely crystalline HfO₂ with an oxide layer of 75% B and 25% Ce", "family": "dipole layers between amorphous silica and largely crystalline hafnia", "design": {"dopant": "B", "codopant": "Ce", "share": 25}, "added_cations_1e14_per_cm2": {"B": 5.44, "Ce": 1.81}, "method": "Learned potentials made this structure. NEP89 quenched the two films, and PET-MAD relaxed them, and then, with every mass set to 25 u, melted the middle of the stack at 5000 K, held it at 3200 K for 4.5 ps, cooled it to 1400 K in 9 ps and then to 100 K, and relaxed it. r²SCAN at 500 eV (PAW, Γ point, dipole correction) then relaxed it for up to 12 steps, towards 0.12 eV/Å. Atoms tagged 0 stayed where the potentials put them, and those tagged 2 moved as one body. The undoped stacks' and crystalline oxides' values were calculated beforehand in the DFT code, with the same PAW files. A threshold shift is the vacuum step of a blank, which is the same stack with a layer of HfO₂, less this stack's.", "check_against_measurements": "This method missed its check: for six elements, differences between mean shifts were 0.32 V off, where 0.25 was allowed and predicting no change gives 0.44. That supports a large change's direction, and not its size. The other quantities are unchecked. No measured shift was compared for B. No measured shift was compared for Ce.", "limits": "There is no silicon channel, gate metal or fixed charge, and the layer was put at the interface by hand. The potentials have no explicit long-range electrostatics. PET-MAD's energies favour large dipoles more than r²SCAN's do, so it probably exaggerates differences between layers. The slab's free faces can set its gap. The melt's height is fixed by an assumed volume for each oxide, which the added thickness mostly repeats.", "note": "This is one small glass. Its step scatters from glass to glass by 0.6 to 1.2 V, depending on the layer, so only the mean of many is a prediction. A state's shares are as the DFT code divides it among the atoms, and another division would give other shares.", "zero_of_the_shifts": "The blank only adds HfO₂ to HfO₂, which should shift nothing, yet its vacuum step lies 0.26 ± 0.05 V from that of the stack with no layer, for an unknown cause. So the zero of these shifts is unsure by about that much, and those from the blank were mostly more negative than the measured ones.", "threshold_shift_of_all_cells_V": {"mean": -0.508, "standard_error": 0.073, "cells": 122, "mean_from_the_stack_with_no_layer": -0.241}, "r2SCAN": {"vacuum_step_hafnia_less_silica_eV": 0.034, "slab_gap_eV": 0.265, "highest_filled_state_shares": {"O": 0.96, "Si": 0.0, "Hf": 0.04, "B": 0.0, "Ce": 0.0}, "lowest_empty_state_shares": {"O": 0.04, "Si": 0.0, "Hf": 0.0, "B": 0.0, "Ce": 0.96}, "threshold_shift_V": -1.678, "largest_force_left_eV_per_angstrom": 0.209, "dopants": {"B": {"effective_coordination_number": 2.97, "oxygen_bond_angstrom": 1.372, "share_of_its_oxygens_on_Si": 0.56, "share_of_its_oxygens_on_Hf": 0.56}, "Ce": {"effective_coordination_number": 3.81, "oxygen_bond_angstrom": 2.161, "share_of_its_oxygens_on_Si": 0.67, "share_of_its_oxygens_on_Hf": 0.44}}, "Si_O_Si_bridges": 37, "oxygens_on_one_Si": 23, "O_O_bonds": 0}, "structure_from_the_learned_potentials": {"cell_angstrom": [10.5, 10.5, 29.0], "elements": "O Si Si O O Si Si O O Si O O Si O O O O O Si O O O O O O O O O Si O O Si O O O Si Si O O O Si O O O Si O O Si O O Si Si Si O Si O O O O Si O O Si Si Si O Si Si O O O O O O Hf O Hf Hf O O O O Hf Hf O Hf O O O O O O Hf Hf O O Hf Hf O O Hf O O Hf Hf O O O O Hf Hf O O Hf O O Hf O O O O O Hf O O Hf O Hf O Hf O O O O Hf O O O Hf O O O O Hf O O O B O B B O O O B O O O O B Ce O B O Ce", "tags": "011101000001011010001111010101010000000011110111101000111001010111011001112211222121221112221211221122122221111211211122121212111222221211221121111111111111111111111", "positions_angstrom": [[0.079, 10.281, 7.802], [7.995, 4.304, 11.613], [2.643, 5.216, 13.069], [0.888, 3.555, 9.944], [1.404, 2.57, 7.598], [6.652, 3.007, 9.299], [5.028, 10.358, 7.166], [2.867, 2.865, 5.488], [10.083, 4.404, 7.822], [9.795, 4.608, 6.21], [2.537, 8.238, 8.57], [7.922, 3.443, 10.192], [1.362, 2.436, 5.976], [4.597, 8.858, 11.696], [6.224, 1.513, 9.659], [9.0, 10.304, 5.643], [8.867, 8.974, 11.657], [5.268, 10.115, 8.745], [1.043, 3.939, 8.398], [8.203, 4.44, 5.859], [8.415, 9.257, 9.105], [5.202, 6.325, 11.401], [0.604, 9.985, 12.68], [9.084, 6.981, 9.909], [4.459, 1.349, 6.862], [0.65, 8.586, 10.425], [0.972, 0.906, 5.586], [6.112, 0.531, 12.642], [0.024, 10.211, 6.164], [6.865, 10.175, 19.3], [4.045, 9.175, 6.633], [4.624, 4.848, 11.033], [6.815, 3.069, 7.642], [0.403, 8.743, 5.643], [2.076, 5.134, 8.003], [9.358, 0.05, 8.854], [3.682, 5.298, 8.225], [0.218, 3.483, 5.45], [10.279, 6.094, 5.76], [7.656, 1.917, 5.523], [4.284, 9.488, 14.897], [2.686, 6.721, 12.468], [7.47, 5.818, 11.357], [3.986, 4.391, 12.446], [0.621, 7.326, 6.383], [3.619, 5.446, 9.858], [4.325, 0.624, 10.766], [4.698, 10.383, 12.21], [3.778, 10.345, 13.553], [2.228, 7.192, 6.172], [6.627, 7.607, 15.28], [4.264, 2.882, 6.334], [7.805, 0.562, 6.388], [8.265, 0.832, 7.933], [10.29, 9.69, 11.343], [5.499, 3.904, 10.082], [2.29, 5.285, 14.652], [6.435, 10.212, 6.384], [4.238, 3.925, 7.591], [5.616, 9.062, 19.86], [4.31, 6.599, 7.471], [0.893, 6.057, 10.334], [3.308, 7.849, 7.181], [0.53, 4.625, 11.11], [0.119, 7.249, 9.546], [9.992, 0.443, 10.306], [7.058, 3.302, 6.071], [8.218, 8.268, 10.341], [3.229, 8.342, 15.327], [5.545, 3.432, 5.454], [0.199, 7.421, 7.968], [0.482, 8.734, 17.376], [4.223, 7.967, 19.723], [2.475, 2.827, 17.384], [4.228, 3.784, 22.025], [0.346, 3.787, 23.499], [5.754, 1.756, 19.432], [7.384, 6.809, 18.252], [5.643, 5.539, 21.542], [3.114, 5.534, 21.737], [2.788, 0.283, 23.547], [7.553, 2.36, 19.101], [6.892, 2.033, 23.125], [0.387, 5.687, 19.257], [8.365, 5.534, 21.737], [6.892, 9.033, 23.125], [8.682, 0.582, 16.78], [4.573, 3.501, 19.908], [7.788, 3.465, 16.056], [8.037, 7.282, 23.549], [5.597, 3.787, 23.497], [5.641, 2.037, 21.54], [4.113, 2.042, 15.854], [1.643, 9.032, 23.126], [1.108, 5.48, 17.077], [4.731, 4.086, 15.99], [1.642, 5.533, 23.127], [4.229, 7.284, 22.026], [6.619, 7.75, 19.732], [9.271, 10.263, 19.687], [1.642, 2.033, 23.125], [0.347, 0.287, 23.498], [4.386, 0.074, 16.058], [9.48, 3.784, 22.025], [9.479, 7.286, 22.025], [0.346, 7.288, 23.501], [0.392, 2.038, 21.541], [9.582, 4.496, 11.748], [10.307, 2.822, 17.289], [9.387, 9.351, 16.243], [3.887, 4.155, 18.207], [3.115, 9.033, 21.737], [3.739, 6.201, 18.146], [9.105, 1.932, 15.378], [8.038, 0.283, 23.548], [9.953, 7.368, 19.938], [6.376, 4.177, 14.814], [6.714, 4.928, 18.271], [2.787, 7.281, 23.55], [3.114, 2.036, 21.736], [9.178, 5.739, 18.068], [8.364, 9.035, 21.737], [1.317, 3.712, 15.769], [2.788, 3.783, 23.55], [8.389, 8.79, 18.05], [9.478, 0.285, 22.024], [4.642, 10.5, 19.904], [8.354, 3.794, 18.076], [1.975, 4.227, 19.351], [4.228, 0.285, 22.024], [5.596, 0.288, 23.498], [0.393, 5.538, 21.542], [8.364, 2.035, 21.735], [5.596, 7.287, 23.5], [0.57, 9.165, 19.382], [0.393, 9.037, 21.541], [6.689, 7.888, 10.572], [1.302, 0.518, 19.229], [6.893, 5.533, 23.126], [5.643, 9.037, 21.542], [4.932, 2.273, 17.739], [9.886, 3.825, 19.708], [8.038, 3.783, 23.549], [0.954, 2.488, 18.96], [10.298, 0.23, 14.818], [8.146, 8.172, 15.278], [10.305, 3.316, 14.661], [0.316, 9.74, 14.031], [7.176, 3.81, 12.892], [3.34, 7.18, 18.998], [6.526, 1.333, 13.683], [0.386, 8.522, 14.648], [6.539, 6.133, 14.591], [5.67, 8.716, 14.549], [8.184, 9.773, 19.0], [1.491, 4.376, 12.339], [7.817, 1.334, 14.019], [5.626, 2.15, 14.39], [1.964, 7.389, 19.174], [5.244, 0.588, 9.735], [1.726, 7.226, 16.095], [6.203, 7.431, 16.828], [6.481, 6.678, 11.153], [2.51, 2.458, 14.845], [3.11, 7.838, 10.722]]}, "structure_after_r2SCAN": {"cell_angstrom": [10.5, 10.5, 29.0], "elements": "O Si Si O O Si Si O O Si O O Si O O O O O Si O O O O O O O O O Si O O Si O O O Si Si O O O Si O O O Si O O Si O O Si Si Si O Si O O O O Si O O Si Si Si O Si Si O O O O O O Hf O Hf Hf O O O O Hf Hf O Hf O O O O O O Hf Hf O O Hf Hf O O Hf O O Hf Hf O O O O Hf Hf O O Hf O O Hf O O O O O Hf O O Hf O Hf O Hf O O O O Hf O O O Hf O O O O Hf O O O B O B B O O O B O O O O B Ce O B O Ce", "tags": "011101000001011010001111010101010000000011110111101000111001010111011001112211222121221112221211221122122221111211211122121212111222221211221121111111111111111111111", "positions_angstrom": [[0.079, 10.281, 7.802], [8.244, 4.287, 11.48], [3.019, 5.3, 12.946], [0.988, 3.607, 9.95], [1.404, 2.57, 7.598], [6.801, 2.995, 9.277], [5.028, 10.358, 7.166], [2.867, 2.865, 5.488], [10.083, 4.404, 7.822], [9.795, 4.608, 6.21], [2.537, 8.238, 8.57], [8.138, 3.348, 10.114], [1.362, 2.436, 5.976], [4.86, 8.97, 11.544], [6.317, 1.515, 9.6], [9.0, 10.304, 5.643], [9.428, 9.284, 11.888], [5.268, 10.115, 8.745], [1.043, 3.939, 8.398], [8.203, 4.44, 5.859], [8.38, 9.418, 9.467], [5.425, 6.537, 10.982], [1.407, 10.094, 12.34], [9.312, 7.22, 10.169], [4.459, 1.349, 6.862], [0.892, 8.733, 10.282], [0.972, 0.906, 5.586], [6.493, 0.614, 12.372], [0.024, 10.211, 6.164], [7.689, 10.162, 18.926], [4.045, 9.175, 6.633], [4.881, 4.994, 10.861], [6.815, 3.069, 7.642], [0.403, 8.743, 5.643], [2.076, 5.134, 8.003], [9.358, 0.05, 8.854], [3.682, 5.298, 8.225], [0.218, 3.483, 5.45], [10.279, 6.094, 5.76], [7.656, 1.917, 5.523], [4.952, 9.42, 14.79], [2.992, 6.819, 12.364], [7.545, 5.687, 11.096], [4.387, 4.576, 12.332], [0.621, 7.326, 6.383], [3.676, 5.435, 9.84], [4.44, 0.723, 10.767], [5.034, 10.475, 12.129], [4.302, 10.364, 13.563], [2.228, 7.192, 6.172], [7.315, 7.633, 14.969], [4.264, 2.882, 6.334], [7.805, 0.562, 6.388], [8.265, 0.832, 7.933], [10.755, 9.939, 11.226], [5.69, 3.976, 9.954], [2.783, 5.303, 14.523], [6.435, 10.212, 6.384], [4.238, 3.925, 7.591], [6.454, 9.074, 19.506], [4.31, 6.599, 7.471], [1.09, 6.172, 10.312], [3.308, 7.849, 7.181], [0.764, 4.737, 11.087], [0.288, 7.368, 9.561], [10.221, 0.581, 10.173], [7.058, 3.302, 6.071], [8.544, 8.493, 10.794], [4.05, 8.117, 15.067], [5.545, 3.432, 5.454], [0.199, 7.421, 7.968], [1.219, 8.817, 17.01], [5.068, 7.972, 19.345], [3.197, 2.74, 17.147], [5.078, 3.803, 21.671], [1.196, 3.806, 23.146], [6.554, 1.77, 19.094], [8.127, 6.804, 17.897], [6.493, 5.558, 21.188], [3.963, 5.553, 21.383], [3.637, 0.302, 23.194], [8.349, 2.369, 18.764], [7.741, 2.052, 22.772], [1.134, 5.642, 18.969], [9.215, 5.553, 21.383], [7.742, 9.052, 22.772], [9.301, 0.541, 16.341], [5.414, 3.521, 19.555], [8.471, 3.414, 15.731], [8.887, 7.302, 23.195], [6.446, 3.806, 23.143], [6.49, 2.056, 21.186], [4.686, 1.915, 15.665], [2.492, 9.051, 22.773], [1.811, 5.442, 16.899], [5.235, 4.076, 15.749], [2.492, 5.552, 22.774], [5.079, 7.303, 21.672], [7.455, 7.742, 19.408], [10.09, 10.242, 19.274], [2.492, 2.052, 22.771], [1.196, 0.306, 23.145], [4.94, -0.057, 16.01], [10.329, 3.803, 21.671], [10.328, 7.305, 21.672], [1.195, 7.308, 23.148], [1.241, 2.057, 21.188], [9.802, 4.617, 11.691], [11.034, 2.8, 17.057], [10.096, 9.331, 15.852], [4.628, 4.144, 17.891], [3.964, 9.052, 21.383], [4.508, 6.202, 17.777], [9.674, 1.886, 14.94], [8.887, 0.302, 23.194], [10.819, 7.387, 19.578], [6.926, 4.2, 14.722], [7.425, 4.924, 17.746], [3.637, 7.3, 23.196], [3.964, 2.055, 21.382], [9.897, 5.718, 17.796], [9.214, 9.054, 21.383], [1.928, 3.631, 15.584], [3.638, 3.802, 23.197], [9.164, 8.753, 17.658], [10.328, 0.304, 21.67], [5.472, 10.508, 19.553], [9.111, 3.784, 17.717], [2.758, 4.216, 19.074], [5.077, 0.304, 21.67], [6.445, 0.307, 23.144], [1.243, 5.558, 21.189], [9.214, 2.054, 21.382], [6.445, 7.306, 23.147], [1.408, 9.183, 19.036], [1.242, 9.056, 21.187], [7.183, 8.008, 11.437], [2.144, 0.519, 18.938], [7.742, 5.552, 22.773], [6.492, 9.056, 21.188], [5.702, 2.264, 17.405], [10.65, 3.837, 19.423], [8.888, 3.802, 23.196], [1.722, 2.466, 18.748], [10.957, 0.273, 14.419], [8.876, 8.093, 14.898], [10.948, 3.283, 14.407], [1.097, 9.801, 13.712], [7.486, 3.787, 12.776], [4.177, 7.235, 18.594], [7.064, 1.353, 13.406], [1.222, 8.605, 14.325], [7.104, 6.156, 14.303], [6.393, 8.832, 14.31], [8.994, 9.743, 18.617], [1.832, 4.499, 12.223], [8.397, 1.339, 13.543], [6.254, 2.072, 14.289], [2.814, 7.537, 18.658], [5.314, 0.632, 9.703], [2.48, 7.212, 16.004], [6.917, 7.508, 16.523], [6.752, 6.742, 11.237], [3.123, 2.426, 14.604], [3.29, 7.991, 10.692]]}, "run_times": ["melt and quench of 2 cells with the learned potential PET-MAD, 64 runs (165 atoms): 2,127 to 4,550 s each on 4 vCPUs (AMD EPYC, Intel Xeon).", "r²SCAN relaxation, 126 runs (165 atoms): 375 to 9,217 s each on 16 vCPUs (AMD EPYC, Intel Xeon).", "HSE06 single point, 3 runs (165 atoms): 893 to 955 s each on 16 vCPUs (Intel Xeon).", "r²SCAN relaxation, with no result as it passed its time limit: 21,604 s on 16 vCPUs (Intel Xeon)."]}